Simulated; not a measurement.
{"formula": "CaCuSbTe3", "space_group": "P2_1/m", "property": "relaxed structure and formation energy", "method": {"name": "r²SCAN+rVV10", "program": "our DFT code"}, "notes": ["A learned potential took the relaxation's first steps, and DFT finished it. No distortion of lower symmetry was looked for, except any that an order of spins or orbitals brings, so the crystal may be unstable against one.", "The values with spin–orbit coupling rest on a further run, with no atom moved. All the others leave it out. In our tests on six compounds, our DFT code and VASP differed by 0.01 eV per atom on average in the coupling's effect on the formation energy.", "The hull is built from a list of measured and predicted phases of these elements, in the same method. Most of those were relaxed by a learned potential and then loosely by DFT, which in a few left the potential's cell as it was.", "In our tests the cohesive energies of 22 transition metals missed by 0.4 eV per atom on average, and a compound carries its elements' errors in proportion.", "A label such as Te1 counts that element's sites, in the structure's order.", "The formation energy is relative to fcc Ca, fcc Cu, rhombohedral Sb and trigonal Te.", "Our list of phases has no other structure of this formula, so none was compared.", "r²SCAN+rVV10 puts Cu's and Ag's filled d levels too high, so such a compound's gap is typically 0.6 to 1.1 eV too narrow, and can close.", "With spin–orbit coupling a gap in r²SCAN+rVV10 is usually too narrow, so it needn't be nearer the real one than the gap without."], "values": {"formation_energy_eV_per_atom": -0.63, "energy_above_hull_meV_per_atom": 82, "cohesive_energy_eV_per_atom": 3.41, "band_gap_eV": 0.76, "gap_is_direct": false, "least_direct_gap_eV": 0.8, "density_g_per_cm3": 5.81, "volume_Å3_per_atom": 28.95, "magnetic_order": "none", "formation_energy_with_spin_orbit_eV_per_atom": -0.619, "band_gap_with_spin_orbit_eV": 0.55, "least_direct_gap_with_spin_orbit_eV": 0.62, "dimensions_of_bonding": 3, "is_polar": false, "nearest_neighbours_Å": {"Cu–Te": 2.61, "Sb–Te": 3.0, "Ca–Te": 3.2}, "neighbours": {"Ca": "7 Te at 3.20 to 3.53 Å and 1 Cu at 3.23 Å", "Cu": "4 Te (1 at 2.61, 2 at 2.69 and 1 at 2.80 Å), 2 Cu at 2.62 Å and 1 Ca at 3.23 Å [CuTe₄ tetrahedron, angles 102 to 121°]", "Sb": "6 Te at 3.00 to 3.08 Å [SbTe₆ octahedron]", "Te1": "1 Cu at 2.80 Å, 2 Sb at 3.02 Å and 3 Ca (2 at 3.25 and 1 at 3.53 Å)", "Te2": "3 Sb (1 at 3.00 and 2 at 3.07 Å) and 2 Ca at 3.28 Å", "Te3": "3 Cu (1 at 2.61 and 2 at 2.69 Å), 1 Sb at 3.08 Å and 2 Ca at 3.20 Å"}, "shortest_distances_of_other_pairs_Å": {"Cu–Sb": 3.85}, "lowest_mixture_of_other_formulas": [{"formula": "Sb2Te3", "space_group": "R-3m", "share_of_atoms": 0.417, "formation_energy_eV_per_atom": -0.128, "structure_is_from": "the Materials Project"}, {"formula": "CaTe", "space_group": "Fm-3m", "share_of_atoms": 0.333, "formation_energy_eV_per_atom": -1.927, "structure_is_from": "the Materials Project"}, {"formula": "Cu7Te4", "space_group": "P-3m1", "share_of_atoms": 0.229, "formation_energy_eV_per_atom": -0.071, "structure_is_from": "OQMD"}, {"formula": "Cu", "share_of_atoms": 0.021}], "energy_above_that_mixture_meV_per_atom": 82}, "structure": {"cell": {"a": 8.923, "b": 4.24, "c": 9.365, "beta": 101.36}, "sites": [["Ca", "2e", 0.1675, 0.25, 0.2549], ["Cu", "2e", 0.0651, 0.25, 0.5672], ["Sb", "2e", 0.6629, 0.25, 0.1514], ["Te", "2e", 0.1024, 0.25, 0.8707], ["Te", "2e", 0.5799, 0.25, 0.8247], ["Te", "2e", 0.7686, 0.25, 0.4845]], "relaxed_in": "r²SCAN+rVV10", "before_relaxation": {"source": "a calculated one from the Alexandria database", "space_group": "P2_1/m", "cell": {"a": 9.05, "b": 4.284, "c": 9.411, "beta": 100.43}, "sites": [["Ca", "2e", 0.1602, 0.25, 0.254], ["Cu", "2e", 0.0652, 0.25, 0.5689], ["Sb", "2e", 0.6606, 0.25, 0.1509], ["Te", "2e", 0.1059, 0.25, 0.8751], ["Te", "2e", 0.5831, 0.25, 0.8266], ["Te", "2e", 0.7706, 0.25, 0.4866]]}}, "notes_on_the_results": {"notes": ["Through its 7 Te, Ca shares faces with 2 Ca, edges with 2 Ca, 3 Cu and 4 Sb, and corners with 3 Cu and 6 Sb. Through its 4 Te, Cu shares edges with 3 Ca, 2 Cu and 2 Sb, and corners with 3 Ca, 2 Cu (Cu–Te–Cu 104°) and 1 Sb. Through its 6 Te, Sb shares edges with 4 Ca, 2 Cu and 4 Sb, and corners with 6 Ca and 1 Cu.", "No moments survive from a start with parallel spins.", "The band gap is indirect, from the zone-boundary point k = (0.5, 0, −0.5) to the zone-boundary point k = (0.5, 0, 0). The least direct gap lies at the zone-boundary point k = (0.5, 0, 0). Here k is in the reciprocal axes of the conventional cell."], "on_the_method": {"known_error": "On compounds with a large volume per atom in our tests, it missed measured formation enthalpies by 0.06 eV per atom and volumes by 1.7% on average. Its competing phases and elements may have used any of our builds. Put on one zero, their energies agreed within 0.13 meV per atom in nine of ten, but about one magnetic run in fifty ended in another state."}}, "run_times": {"relaxation_and_ground_state": ["The learned potential PET-MAD, first guess at the structure, which DFT may not use (12 atoms): 13 s on 4 vCPUs (AMD EPYC).", "Our DFT code, r²SCAN+rVV10 single point, 2 runs (12 atoms): 15 s (36 k-points) and 19 s (24 k-points, spin-polarised) on 4 vCPUs (AMD EPYC).", "Our DFT code, r²SCAN+rVV10 single point, 2 runs (12 atoms): 11 s (128 k-points) and 11 s (120 k-points) on 16 vCPUs (AMD EPYC).", "Our DFT code, r²SCAN+rVV10 relaxation (12 atoms, 60 k-points, 8 steps): 16 s on 16 vCPUs (AMD EPYC).", "Our DFT code, r²SCAN+rVV10 single point with band energies, 2 runs (12 atoms, 72 k-points): 12 s (bands at 52 k-points) and 22 s (bands at 136 k-points) on 16 vCPUs (AMD EPYC).", "Our DFT code, r²SCAN+rVV10+SOC single point with band energies, 2 runs (12 atoms, 36 k-points): 17 s (bands at 12 k-points) and 22 s (with a search for the band edges over many further k-points) on 16 vCPUs (AMD EPYC).", "Together these used 33 vCPU-minutes."]}}